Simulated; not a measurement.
{"formula": "Rb5KAu6", "space_group": "Immm", "property": "Bader charges", "method": {"name": "r²SCAN, with Bader's analysis of the density", "program": "our DFT code", "known_error": "In our tests on over 100 crystals, our DFT code's and VASP's mean charges of an element differed by 0.01 e in the median, and by about 0.3 e at most, in perchlorates, where our DFT code's match a calculation with all the electrons."}, "notes": ["A Bader charge is not an oxidation state: in a salt it's usually smaller, and in an alloy it also counts how the atoms share the space.", "Our own script averages the atoms' charges, and gives any maximum of the density on a bond between two like atoms of a non-metal or metalloid to those atoms.", "The values leave out spin–orbit coupling.", "The remaining notes are on the crystal's structure and ground state.", "In an intermetallic compound, boride, carbide or silicide of a transition metal, the gap in r²SCAN can be too wide as well as too narrow."], "structure": {"cell": {"a": 5.764, "b": 8.112, "c": 17.271}, "sites": [["Rb", "2a", 0, 0, 0], ["Rb", "4i", 0, 0, 0.3296], ["Rb", "4j", 0.5, 0, 0.1642], ["K", "2d", 0.5, 0, 0.5], ["Au", "4h", 0, 0.2342, 0.5], ["Au", "8l", 0, 0.2575, 0.1633]], "relaxed_in": "r²SCAN", "starting_structure": "a calculated one from the Alexandria database"}, "values": {"mean_charges_e": {"Rb": 0.78, "K": 0.79, "Au": -0.78}, "mean_basin_volumes_Å3": {"Rb": 26.8, "K": 21.1, "Au": 41.4}}, "ground_state": {"method": "r²SCAN", "program": "our DFT code", "energy_above_hull_meV_per_atom": 27, "magnetic_order": "none"}, "run_times": {"this_property": ["Our DFT code, r²SCAN single point with Bader charges (12 atoms, 120 k-points): 41 s on 4 vCPUs (Intel Xeon)."]}}